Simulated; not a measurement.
{"formula": "MnCoSi2", "space_group": "P2_1", "property": "plasma frequency and Fermi velocity", "method": {"name": "r²SCAN", "program": "The DFT code and BoltzTraP2 26.3.1", "known_error": "In our tests on 28 metals, its plasma frequencies missed the measured ones by 13% in the median and were mostly too high, most of all in the magnets Fe and FeSn, at 1.7 and 2.6 times the measured."}, "notes": ["BoltzTraP2 interpolated the bands from 1688 irreducible k-points. The sums over the Fermi surface are at 300 K, without spin–orbit coupling. The plasma frequency is Drude's, unscreened. All electrons are taken to have one mean free path λ, which isn't calculated. Correlations that make electrons heavier are left out.", "These are the figures of the magnetic order that is given, and can change much with that order.", "The remaining notes are on the crystal's structure and ground state.", "r²SCAN puts the magnetic metals Cr, Fe and Co too low in energy beside many of their compounds, so one that has been made can seem unstable, most of all where that element is among its competing phases.", "r²SCAN can give a metal moments that are too large, or that the real one lacks, and can choose the wrong order."], "structure": {"cell": {"a": 4.487, "b": 4.431, "c": 4.471, "beta": 89.49}, "sites": [["Mn", "2a", 0.1052, 0, 0.366], ["Co", "2a", 0.3911, 0.2194, 0.86], ["Si", "2a", 0.0955, 0.5155, 0.1481], ["Si", "2a", 0.4092, 0.7029, 0.6601]], "relaxed_in": "r²SCAN", "starting_structure": "a calculated one from the Materials Project"}, "values": {"plasma_frequency_eV": 1.44, "rms_fermi_velocity_1e5_m_per_s": 1.88, "resistivity_times_mean_free_path_1e-16_ohm_m2": 51.3, "lowest_plasma_frequency_eV": 1.23, "highest_plasma_frequency_eV": 1.53, "resistivity_times_mean_free_path_along_best_axis_1e-16_ohm_m2": 46.3, "resistivity_times_mean_free_path_along_worst_axis_1e-16_ohm_m2": 64.5, "spin_polarisation_of_current_percent": -21}, "ground_state": {"method": "r²SCAN", "program": "dft", "energy_above_hull_meV_per_atom": 51, "magnetic_order": "ferromagnetic"}, "notes_on_the_results": {"notes": ["The plasma frequency is 1.53 eV along b, 1.53 at 25° from c and 1.23 at 25° from the normal to the bc plane, with a root mean square of 1.44.", "The resistivity times λ is 46.3 × 10⁻¹⁶ Ω m² at 19° from c, 46.8 along b and 64.5 at 19° from the normal to the bc plane, with a harmonic mean of 51.3.", "The mean plasma frequency is 0.90 eV for the majority spin and 1.12 eV for the minority spin, which add in squares. In these sums the two spins have 0.04 and 0.20 states per eV and atom, with root-mean-square velocities of 2.81 and 1.61 × 10⁵ m/s. With one relaxation time, the current's spin polarisation is 21%, in favour of the minority spin."]}, "run_times": {"this_property": ["r²SCAN single point with band energies, 6 runs (8 atoms, 1,024 k-points, spin-polarised): from 19 s (bands at 252 k-points) to 47 s (bands at 844 k-points) on 16 vCPUs (AMD EPYC), summing to 3.3 min.", "BoltzTraP2, band interpolation and Boltzmann transport, 3 runs (8 atoms, 8 bands): from 5 s (252 irreducible k-points) to 13 s (1,688 irreducible k-points) on 4 vCPUs (AMD EPYC), summing to 24 s.", "Together these used 55 vCPU-minutes."]}}